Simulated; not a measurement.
{"formula": "CuCl2", "space_group": "C2/m", "property": "refractive index and optical absorption", "method": {"name": "r²SCAN+rVV10 by independent particles, moved to HSE06's gap, without excitons, local fields, phonons or spin–orbit coupling", "program": "dft", "known_error": "We have no test on magnets, and in our tests on 54 other crystals with direct gaps over 1.2 eV, it missed the refractive index measured below the gap by 3% on average."}, "notes": ["The onsets share the error of HSE06's gap. In our tests on 44 magnetic insulators of 3d metals, HSE06 missed the measured gap, mostly an edge of absorption, by 0.7 eV on average, and was usually too wide.", "The remaining notes are on the crystal's structure and ground state.", "Without a U, the gap in r²SCAN+rVV10 of a compound with moments on an open d shell can be several times too narrow.", "r²SCAN+rVV10 can choose the wrong magnetic order, or give one to a crystal that really has none."], "caution": "Some of these results are doubtful; see the notes after them.", "values": {"refractive_index_at_long_wavelengths": 2.05, "electronic_permittivity": 4.19, "refractive_index_at_589_nm": 2.2, "refractive_index_at_589_nm_by_polarisation": {"at 30° from c": 1.77, "at 59° from a": 2.16, "along b": 2.59}, "birefringence_at_long_wavelengths": 0.571, "birefringence_at_589_nm": 0.815, "abbe_number": 6.0, "onset_of_direct_absorption_at_1_per_μm_eV": 2.9, "onset_above_band_gap_eV": 0.02, "onset_of_direct_absorption_at_10_per_μm_eV": 3.03, "direct_absorption_at_589_nm_per_μm": 0, "efficiency_of_an_ideal_solar_cell_0.5_μm_thick_by_direct_absorption_percent": 5.7}, "structure": {"cell": {"a": 6.756, "b": 3.289, "c": 6.544, "beta": 118.97}, "sites": [["Cu", "2a", 0, 0, 0], ["Cl", "4i", 0.2715, 0, 0.7626]], "relaxed_in": "r²SCAN+rVV10", "starting_structure": "a measured one from the Crystallography Open Database"}, "ground_state": {"method": "r²SCAN+rVV10", "program": "dft", "energy_above_hull_meV_per_atom": 0, "magnetic_order": "antiferromagnetic"}, "notes_on_the_results": {"notes": ["Every transition is moved up by 1.69 eV, which makes the least direct gap 2.90 eV, as in HSE06. The band gap in HSE06 is 2.88 eV, and without phonons nothing is absorbed between the two.", "The transition across r²SCAN+rVV10's least direct gap is weak: its Kane energy 2|p|²/m is 0.03 eV, as a mean over polarisations. No transition at that point up to 3.0 eV higher has a mean Kane energy of 1 eV.", "Some polarisation reaches 1 per μm at 2.90 eV, and at 3.06 eV all of them do, a spread of 0.15 eV. The first polarisation lies at 56° from b and the last at 28° from a, 90° apart.", "Up to 10 eV, the mean ε₂, smoothed, has peaks of 7.2 at 3.1 eV, 4.5 at 4.5 eV, 1.6 at 6.1 eV and 0.86 at 7.0 eV.", "Sunlight (AM1.5G) offers 2.6 mA/cm² above the band gap of 2.88 eV, of which a film 500 nm thick on a mirror, with no reflection at its front, absorbs 2.4. With only the radiative loss of a perfect absorber with that gap, a film's efficiency would be 5.7%. That is as uncertain as the absorption near the edge.", "The shift exceeds the gap that it corrects, so the strength of the absorption near the edge is uncertain. Where that absorption is strong, the index is uncertain too, even at long wavelengths. In a magnet one shift for all transitions is crude, and those within an ion's own shell, which colour many such crystals, are missing. Its magnetic order, with its orbitals, has less symmetry than the given structure, and so adds to any difference between polarisations. Domains, or warmth, would average that part out. Local fields would lower the index and the absorption most for light polarised perpendicular to its chains.", "The remaining notes are on the crystal's structure and ground state.", "Learned potentials relaxed some other structures of this formula and put them higher, and DFT didn't calculate them, so one may still be lower.", "A non-collinear magnetic order, of which none was calculated, is likely to be lower."]}, "run_times": {"this_property": ["HSE06 single point with band energies (12 atoms, 30 k-points, bands at 10 k-points, spin-polarised): 43 s on 16 vCPUs (AMD EPYC).", "r²SCAN+rVV10 single point with independent-particle optics, 2 runs (12 atoms, 216 k-points, spin-polarised): 38 s (1 k-point for the optics, 18 empty bands) and 11 min (49 empty bands) on 16 vCPUs (AMD EPYC).", "Together these used 3.2 vCPU-hours."]}}